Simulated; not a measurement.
{"formula": "Ba2SiO4", "space_group": "Pnma", "property": "point defect", "of": {"defect": "La on Ba's site", "site": ["Ba", "4c", 0.0086, 0.25, 0.1943]}, "method": {"name": "r²SCAN supercell at one k-point, searched from several starting structures in PBEsol, relaxed in VASP, given its energies by single points in our DFT code, corrected for its size, and set against HSE06's band edges, with VASP's changes of energy in a larger supercell of 112 atoms", "program": "VASP 6.6.1 for the supercells' structures, with our DFT code for their energies, our DFT code for the band edges and the permittivity, and pydefect 0.10.1 for the correction", "known_error": "Twenty donors' levels were 0.15 eV from measured ones on average, but the seven deeper than 0.1 eV were 0.4 off and the worst 1.4; formation energies were 0.5 eV off for Schottky and Frenkel pairs, nearly all in halides, and a like calculation of neutral oxygen vacancies was 0.8 eV off; those tests had no larger supercell. All those tests but the oxygen vacancies' had VASP's energies for the supercells, and not our DFT code's. The cells weren't relaxed again in our DFT code, which would usually change the energies only slightly."}, "notes": ["Where La has a partly filled d or f shell, its levels are less sure, since r²SCAN misplaces such a shell.", "Only the nearest neighbours are listed, so longer bonds may be left out. An element's sites are numbered in the order in which the structure lists them. HSE06 often makes so wide a gap too narrow, by a few tenths of an eV or, in the widest, by over 2 eV, so levels may lie further from one edge or both than is given, and one just inside the true gap may be missed. The edges' error also passes into the formation energies of charged states, and of those with a shallow or localised carrier.", "The remaining notes are on the crystal's structure and ground state.", "The gap in r²SCAN is typically 20 to 30% too narrow, by our tests."], "caution": "Some of these results are doubtful; see the notes after them.", "structure": {"cell": {"a": 7.521, "b": 5.802, "c": 10.257}, "sites": [["Ba", "4c", 0.0086, 0.25, 0.1943], ["Ba", "4c", 0.3389, 0.25, 0.9155], ["Si", "4c", 0.272, 0.25, 0.5794], ["O", "4c", 0.1941, 0.25, 0.4291], ["O", "4c", 0.4885, 0.25, 0.584], ["O", "8d", 0.1929, 0.0189, 0.6498]], "relaxed_in": "r²SCAN", "starting_structure": "a calculated one from the Materials Project"}, "values": {"host_band_gap_eV": 6.42, "stable_charges": [1, 0], "further_charges_may_be_stable": true, "transition_levels": [{"charges": "+1/0", "above_valence_band_eV": null, "below_conduction_band_eV": null}], "formation_energy_with_fermi_level_at_valence_band_top_eV": {"+1": -4.16, "0": null, "-1": 7.73, "-2": 13.71, "-3": 19.85}, "formation_energy_with_fermi_level_in_mid_gap_eV": -0.95, "growth_for_these_energies": {"favours_the_defect": "most", "chemical_potentials_from_elements_at_0_K_eV": {"La": -1.57, "Ba": -1.1}, "in_equilibrium_with": ["solid La₂O₃ from the Materials Project", "solid La₆Si₁₁ (structure by analogy)", "solid BaLa₄Si₃O₁₃ (structure by analogy)"]}, "unpaired_electrons": {"+1": 0, "0": 1}}, "ground_state": {"method": "r²SCAN", "program": "our DFT code", "energy_above_hull_meV_per_atom": 0, "magnetic_order": "none"}, "notes_on_the_results": {"notes": ["Charges from +1 to −3 were calculated, in a supercell of 56 atoms whose images lie 9.5 Å apart. There, at one mean-value k-point, away from Γ, VASP relaxed 75 defect structures with PBEsol, and then, with r²SCAN, the best at each charge that the defect held. A relaxation stops, often at its first step in the second functional, once it is predicted to gain under 4 meV more in the first or 8 meV in the second, and that gain is counted. One that runs out of steps may have up to 50 meV left. The size correction (after Kumagai and Oba) uses a static permittivity of 12.5 to 18.2 by axis. Each of two sites of Ba had its own search through the charges. The numbers here are for the site Ba1, on which the defect costs least in r²SCAN, to within 0.05 eV, at a charge of 0.", "Aligned by the mean electrostatic potential, HSE06's valence-band top lies 0.78 eV below r²SCAN's, and its conduction-band bottom 0.29 eV above r²SCAN's, whose gap is 5.35 eV with the supercell's settings. Unless it is said below, a deep level stays put while those edges move, so its depth changes by that edge's shift.", "The formation energies and levels are from single points in our DFT code with r²SCAN, at the same k-point, on the structures that VASP relaxed: the perfect cell's and the defect's at charges of +1, 0, −1, −2 and −3, and also as the trapped electron distorts it. The elements' energies are our DFT code's too, as the chemical potentials are. The structures, the spins, the orbitals that decide which states count, the changes in the larger supercell and the relaxation that follows a capture are VASP's. So are r²SCAN's own gap and band edges above. Any other structure's energy is VASP's, plus the two codes' difference at the nearest of those charges.", "With r²SCAN, VASP also relaxed the states that are stable or nearly so in a larger supercell, of 112 atoms whose images lie 12.7 Å apart, and corrected them likewise. That changed their energies by −0.03 eV at +1, 0.00 eV at 0 with the electron trapped, +0.03 eV at −2 and −0.03 eV at −3. The results include those changes, while the structures, the relaxation that follows a capture and any other state's energy are the first cell's. Counting from the valence-band top, the first cell alone gave (+1/0) at 4.67 eV. Not all of that is settled.", "It isn't known whether the defect can turn negative.", "At a charge of +1, it has 8 O at 2.48 to 2.97 Å, where Ba had 9 O at 2.68 to 3.11 Å (of which 1 O is now 3.38 Å away). At a charge of 0 the defect has the localised electron. 99% of its orbital is on one La. The La's 9 bonds to O, of 2.48 to 3.38 Å, change by between −0.20 and +0.22 Å.", "At a charge of −3 it or the atoms near it can rearrange, but the best such structure that was found misses being stable by 0.05 eV where it comes nearest: it has 6 O at 2.50 to 2.87 Å and 1 Si at 2.97 Å, where Ba had 9 O at 2.68 to 3.11 Å (of which 3 O are now 3.41 to 4.09 Å away), and one O atom has moved 1.3 Å away from the defect's site.", "The following capture's numbers are only for information, and aren't settled, since the energy of one of its two charges isn't. At a charge of 0 the defect can capture a hole from the valence-band top, which frees 4.70 eV. The atoms then move, by 3.7 amu^½ Å in mass-weighted distance, and give 1.17 eV to phonons, so the emission peaks at 3.53 eV. Of that relaxation, 0.46 eV is the correction for the cell's size, mostly for the ions' polarisation beyond it. The motion and its forces are only those within the cell. By the forces that set off that motion, the phonons' mean energy is 55 meV, and so the Huang–Rhys factor is 21. That makes the band 0.60 eV wide at half its height in the cold, and 0.67 eV at 300 K. The two states' parabolas cross 2.7 eV up, which is the classical barrier to capture without light. Any error in HSE06's gap passes into these energies.", "The levels on the other site are only for information, and are from r²SCAN's energies in the first supercell, counted from HSE06's valence-band top. On Ba2 it costs 0.99 eV more in mid-gap, and has (+1/0) at 5.57 eV; (0/−1) at 5.83 eV; (−1/−2) at 6.33 eV.", "At a charge of 0 the electron settles on La, whose empty 4f levels r²SCAN puts too low, so that charge's energy and levels aren't settled.", "These numbers aren't settled, and are only for information. With the Fermi level at the valence-band top, the formation energy came out at 0.53 eV at a charge of 0. A localised carrier's energy is from an orbital of the distorted cell without it, and moves with its band edge from r²SCAN to HSE06. Counted from the valence-band top, the runs put the level (+1/0) at 4.70 eV.", "O₂ is taken as no richer than at 1000 K and 1 bar, and all else is at 0 K. With the Fermi level less than 4.16 eV above the valence-band top its energy is below zero, so it would form until it had pushed the Fermi level back.", "Since r²SCAN puts La's 4f levels too low, the charge of 0 may not be stable at all."]}, "run_times": {"this_property": ["Our DFT code, r²SCAN single point, 8 runs: from 13 s (56 atoms, 1 k-point, charged cell) to 45 s (28 atoms, 24 k-points) on 4 vCPUs, summing to 3.6 min.", "Our DFT code, HSE06 single point with band energies (28 atoms, 18 k-points, bands at 7 k-points): 2.0 min on 16 vCPUs (AMD EPYC 9R45).", "Our DFT code, r²SCAN single point with band energies, 2 runs (28 atoms, 54 k-points): 20 s (bands at 4 k-points) and 25 s (bands at 12 k-points) on 4 vCPUs (Intel Xeon).", "Our DFT code, r²SCAN DFPT Γ-point phonons, permittivity and Born charges with their ground state (28 atoms, 24 k-points, further k-points of its own for the field's response): 4.1 min on 4 vCPUs (Intel Xeon 6975P-C).", "pydefect, finite-size charge corrections, 90 runs: 2 to 6 s each on 4 vCPUs, summing to 3.9 min.", "Its runs, timed or not, include those on the perfect crystal, and any on an element, but not those behind its hull of competing phases."]}}